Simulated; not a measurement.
{"fragment": "Hacac", "formula": "C5H8O2", "abbreviations": {"Hacac": "acetylacetone (enol), C5H8O2"}, "face": "CoSi(100)", "about": "Part of a network of reactions for the thermal atomic layer deposition of CoSi on itself. The slab was cut from the crystal at rev-vdW-DF2's lattice (a = 4.419 Å), and is 7.5 Å thick, with its lowest 50% of atoms held and Co and Si outermost. In rev-vdW-DF2 it had the lowest surface energy, by only 1 to 3%, of 29 endings of 6 low-index faces that aren't polar, each in its smallest cell, at chemical potentials midway between those of the film's equilibria with its two neighbouring solids. In rev-vdW-DF2's tests of this slab with Cl, CO and an adatom, a finer k-mesh than the energies' moved an energy of adsorption by up to 0.008 eV (0.5%), a wider cell (where the site was the same) by 0.005 eV (0.3%), and more held layers by 0.01 eV (0.7%), where the percentages are of those energies' mean size. The clean slab has no moment in rev-vdW-DF2, but r²SCAN+rVV10 has a magnetic state that is 20 meV an atom lower, which isn't used.", "method": "Plane-wave PAW DFT. rev-vdW-DF2 made the structures and vibrations, from starts that learned potentials proposed, and r²SCAN+rVV10, optB88-vdW and RPBE are single points on those structures. optB88-vdW is close kin to rev-vdW-DF2, so their agreement shows little, and RPBE has no dispersion, so it binds large fragments too weakly. A star marks what is adsorbed. Each fragment is alone in its cell on a clean face, where a film that grows is crowded and rough. Energies are electronic, with no zero-point energy unless they say so. The slab is Co48Si48, with its lowest 48 atoms held, in a cell of 1.17 nm² by 25 Å, with a dipole correction. Its k-mesh is 2×2 shifted for structures and 3×3 for energies, which are extrapolated from a Gaussian smearing of 0.2 eV. Each energy had a search for lower electronic states. rev-vdW-DF2's also tested for a magnet, and the other methods have spin only where it found one. Free molecules and solids were relaxed in rev-vdW-DF2 too, in cells and meshes of their own, and each method has one cutoff for them and the slab. Atoms count as bonded within 1.22 times the sum of their covalent radii plus 0.1 Å, and hollows of different stacking aren't told apart. Wavenumbers are with the slab held still, so by the reduced mass the stretch of a bond to one of its atoms is too low, by up to about half where that atom is much the lighter.", "search": "The learned potential PET-MAD relaxed 112 starts, which were made by docking it at random sites. It then tried 96 changes to the lowest. Another learned potential relaxed 144 more starts. DFT relaxed 5 of the proposed structures.", "known_errors": ["Against 9 binding energies of H, O and small molecules on Ru, Rh and Ir, derived from measurements, the mean absolute error was 0.33 eV (29% of the mean size) in rev-vdW-DF2, 0.49 (43%) in r²SCAN+rVV10, 0.33 (29%) in optB88-vdW and 0.29 (25%) in RPBE. In rev-vdW-DF2, all of them were too strong. RPBE's error is mostly that of NH₃ and two alkanes, which it binds too weakly or not at all. In rev-vdW-DF2, 7 differences between them of over 0.2 eV (0.61 on average) were 25% off, and 100% had the right sign. So rev-vdW-DF2 missed our pass mark (0.2 eV and 25%, with differences under 50% off and 85% right in sign). Trends between faces are barely tested. No measured case had a halogen, a precursor or a large ligand, or was on Mo or a compound.", "A random 75 early fragments were searched again, about three times as hard and from another seed. In rev-vdW-DF2 that found a state over 0.1 eV lower (3% of a mean formation energy) in 6 of them, by at most 0.8 eV. The larger ones among them had had about 50 to 65 starts on PET-MAD, where later ones have 112."], "adsorption_energy_eV": {"reaction": "Hacac(g) → Hacac*", "rev-vdW-DF2": -1.64, "r²SCAN+rVV10": -1.86, "optB88-vdW": -1.66, "RPBE": -0.1, "range": "1.76 eV, 134% of their mean size (0.22 eV without RPBE)", "signs": "agree"}, "formation_energy_eV": {"reaction": "5 CH4(g) + 2 H2O(g) → Hacac* + 8 H2(g)", "rev-vdW-DF2": 3.66, "r²SCAN+rVV10": 4.16, "optB88-vdW": 3.57, "RPBE": 6.02, "range": "2.45 eV, 56% of their mean size (0.59 eV without RPBE)", "signs": "agree"}, "desorption": {"about": "Whole, by detailed balance with an ideal gas, assuming that every collision sticks with no barrier, on 15 sites a nm². It may react sooner. The adsorbate's atoms vibrate harmonically on a rigid slab, with imaginary modes and those under 50 cm⁻¹ raised to that, which understates the entropy of what is loosely bound.", "°C": [200, 300, 400], "rev-vdW-DF2_zero_point_change_on_adsorbing_eV": 0.01, "free_energy_of_adsorption_at_10_Pa_eV": {"rev-vdW-DF2": [-0.15, 0.16, 0.46], "r²SCAN+rVV10": [-0.37, -0.07, 0.24], "optB88-vdW": [-0.17, 0.14, 0.44]}, "log10_rate_constant_per_s": {"rev-vdW-DF2": [2.3, 5.2, 7.3], "r²SCAN+rVV10": [-0.1, 3.3, 5.6], "optB88-vdW": [2.1, 5.1, 7.1], "range": [2.4, 1.9, 1.7]}, "unbound_at_this_structure_or_too_weakly_bound_for_a_rate_in": ["RPBE"]}, "in_rev-vdW-DF2": {"bonded": "C to 1 Co (×2); O to 1 Si", "bonds_to_the_slab_Å": {"C5–Co(s)": [2.06], "O6–Si(s)": [1.75], "C7–Co(s)": [2.13]}, "own_bonds_Å": {"C1–C5": 1.5, "C5–O6": 1.44, "C5–C7": 1.45, "C7–C9": 1.4, "C9–C10": 1.47, "C9–O14": 1.33}, "bader_charge_e": -0.73, "bader_charges_e": {"C1": 0.03, "C5": 0.32, "O6": -1.28, "C7": -0.11, "C9": 0.62, "C10": 0.01, "O14": -1.11}, "work_function_eV": {"clean": 4.79, "with_it": 4.17}, "d_band_centre_of_the_bonded_atoms_when_clean_eV": -1.05, "largest_move_of_a_slab_atom_Å": 0.25, "wavenumbers_cm-1": "67 76 121 134 151 199 220 229 253 298 361 372 420 464 535 594 630 778 804 875 890 956 979 1002 1011 1070 1174 1222 1315 1339 1344 1384 1394 1410 1412 1421 1526 2569 2866 2943 2994 3016 3060 3067 3077", "poses_and_their_eV_above_it_on_the_structures_mesh": [["C to 1 Co (×2); O to 1 Si", 0.0], ["C to 1 Co (×2); O to 1 Si", 0.23], ["C to 1 Co and 1 Si; O to 1 Si; C to 1 Co", 0.28], ["C to 1 Co (×3); H to 1 Co; O to 1 Si", 0.38]], "structure_Å": "C1 0.00 0.00 2.55; H2 -0.36 0.25 3.56; H3 -0.86 -0.42 1.99; H4 0.78 -0.77 2.61; C5 0.52 1.26 1.90; O6 -0.50 2.27 1.84; C7 1.85 1.71 2.25; H8 2.58 0.95 2.53; C9 2.19 3.02 2.61; C10 3.57 3.43 2.94; H11 3.58 4.20 3.73; H12 4.20 2.57 3.21; H13 4.02 3.90 2.02; O14 1.31 4.02 2.62; H15 0.43 3.63 2.35; Co(s) 1.59 1.40 0.15; Si(s) -0.65 2.54 0.12"}, "run_times": ["a search for a fragment's poses with the learned potential PET-MAD (111 atoms): 1,249 s on 16 vCPUs (AMD EPYC).", "relaxations with a learned potential, and not DFT (111 atoms): 29 s on one shared H100.", "rev-vdW-DF2 relaxation of a slab, 6 runs (96 to 111 atoms): 26 to 326 s each on 16 vCPUs (AMD EPYC).", "rev-vdW-DF2 single point on a slab, with a search for lower electronic states, 3 runs (96 to 111 atoms): 18 to 629 s each on 16 vCPUs (AMD EPYC).", "r²SCAN+rVV10 single point on a slab, with a search for lower electronic states, 2 runs (96 to 111 atoms): 173 to 261 s each on 16 vCPUs (AMD EPYC).", "optB88-vdW single point on a slab, with a search for lower electronic states, 2 runs (96 to 111 atoms): 42 to 65 s each on 16 vCPUs (AMD EPYC).", "RPBE single point on a slab, with a search for lower electronic states, 2 runs (96 to 111 atoms): 36 to 73 s each on 16 vCPUs (AMD EPYC).", "rev-vdW-DF2 force constants of an adsorbate by finite differences in the DFT code, 3 runs (111 atoms): 699 to 835 s each on 16 vCPUs (AMD EPYC)."]}